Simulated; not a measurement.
{"formula": "Y2MnC4", "space_group": "P-1", "property": "orbital make-up of the electronic states", "method": {"name": "r²SCAN, with Löwdin's projections of the states", "program": "our DFT code", "known_error": "In our tests on 61 crystals, our DFT code and VASP agreed within 0.05 eV on a centre and 1 point on a share nine times in ten, but another choice of orbitals often changes a share by 10 to 60% of itself, and typically moves a centre by 0.1 eV, or by 0.3 for an early metal's d and 0.7 for a metal's p."}, "notes": ["Our DFT code projects the states on free atoms' orbitals, made orthogonal by Löwdin's method, and our own script averages over energy, so counts and shares are approximate.", "A shell's centre is the mean energy of the middle 80% of its filled states, over all its element's atoms, and its marks are the means around their 10% and 90% points. Its count includes its share of the bonds, so a formally empty shell has one too.", "Energies are from the Fermi level, and states are counted down to −12 eV, or −17 for Y 4d and C 2p. A shell may have gaps between its marks, so its centre is a mean and needn't be a level. Weight in a distant band can pull a mark far out, and the centre too.", "Densities of states are of both spins, and are converged to about 5%, except beside narrow peaks and in dips. Those at the Fermi level are averaged over about 0.1 eV, so beside a steep edge they take in its tail.", "The rest of the states lies in shells that aren't named, such as most elements' outer s, or in no orbital, as between the atoms. Most metals' empty p shells aren't projected on, so their neighbours' counts and shares take in part of that weight.", "The d shell of Y is wide enough to take in part of the neighbours' states, so its weight in the filled states and at the Fermi level can be too high.", "The remaining notes are on the crystal's structure and ground state.", "r²SCAN can give a metal moments that are too large, or that the real one lacks, and can choose the wrong order."], "values": {"filled_shells": {"Y 4d": {"electrons_per_atom": 1.9, "centre_eV": -3.7, "lower_mark_eV": -10.6, "upper_mark_eV": -0.7}, "Mn 3d": {"electrons_per_atom": 5.7, "centre_eV": -2.49, "lower_mark_eV": -5.9, "upper_mark_eV": -0.7}, "C 2p": {"electrons_per_atom": 3.2, "centre_eV": -4.89, "lower_mark_eV": -9.8, "upper_mark_eV": -1.5}}, "states_at_the_fermi_level_per_eV_per_atom": 0.26, "mean_states_per_eV_per_atom_in_ranges_from_the_fermi_level": {"−1.5 to 0 eV": 0.41, "−0.3 to 0 eV": 0.23, "0 to 0.3 eV": 0.27, "0 to 1.5 eV": 0.34}, "shares_at_the_fermi_level_percent": {"C 2p": 36, "Mn 3d": 32, "Y 4d": 26, "the rest": 7}, "states_at_the_fermi_level_per_eV_per_atom_of_its_element": {"Y 4d": 0.23, "Mn 3d": 0.57, "C 2p": 0.16}}, "structure": {"cell": {"a": 5.108, "b": 6.597, "c": 6.625, "alpha": 70.46, "beta": 67.48, "gamma": 67.85}, "sites": [["Y", "2i", 0.1461, 0.2008, 0.0107], ["Y", "2i", 0.3505, 0.4894, 0.3006], ["Mn", "2i", 0.2482, 0.0041, 0.5009], ["C", "2i", 0.0532, 0.7436, 0.5945], ["C", "2i", 0.1311, 0.5298, 0.714], ["C", "2i", 0.3719, 0.781, 0.9722], ["C", "2i", 0.4129, 0.9071, 0.7598]], "relaxed_in": "r²SCAN", "starting_structure": "a calculated one from the Materials Project"}, "ground_state": {"method": "r²SCAN", "program": "our DFT code", "energy_above_hull_meV_per_atom": 23, "magnetic_order": "antiferromagnetic"}, "notes_on_the_results": {"notes": ["Within 1.5 eV of the Fermi level the density of states, per eV and atom and averaged over about 0.1 eV, is highest (0.60) at −0.95 eV. It stays above half of that from −1.63 to −0.38 eV, which reaches beyond those 1.5 eV. Within 1.5 eV of the Fermi level it is lowest (0.22) at −0.25 eV.", "The remaining notes are on the crystal's structure and ground state.", "The crystal's relaxation began in space group Ibam with 14 atoms in the primitive cell, and didn't keep that symmetry."]}, "run_times": {"this_property": ["Our DFT code, r²SCAN single point with density of states (28 atoms, 180 k-points, 968-point k-mesh for the density of states, spin-polarised): 7.8 min on 16 vCPUs (AMD EPYC)."]}}